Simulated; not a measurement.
{"title": "Co-reactant's ligand exchange, on α-cristobalite SiO₂(101) with 4.9 single silanols per nm²: first W(NtBu)₂(NMe₂)₂ binds at O–H and loses NMe₂ as HNMe₂; and in this step H₂O replaces the grafted group's NMe₂ with OH, releasing HNMe₂, helped by one H₂O from the gas, which passes the proton on", "sort": "co-reactant's ligand exchange", "process": "Steps of this sort occur in a co-reactant's half-cycle of atomic layer deposition. These molecules and this surface are one of many combinations that were calculated for comparison, and need not be a working process.", "equation": "O–W(NtBu)₂(NMe₂)* + H₂O + H₂O → O–W(NtBu)₂(OH)* + HNMe₂ + H₂O", "notation": "A star marks what is bound to the surface. The atoms before a grafted atom count the surface's hydrogens that its ligands have taken, and it may be bonded to more. NtBu is tert-butylimido and NMe₂ is dimethylamido. Energies from the gas include the helping molecule's own adsorption.", "surface": "α-cristobalite SiO₂(101) with 4.9 single silanols per nm², carrying the product of O–H* + W(NtBu)₂(NMe₂)₂ → O–W(NtBu)₂(NMe₂)* + HNMe₂. Its W atom is bonded to one O of the face's own", "molecules": ["W(NtBu)₂(NMe₂)₂, bis(tert-butylimido)bis(dimethylamido)tungsten (BTBMW)", "H₂O, water", "HNMe₂, dimethylamine"], "series": [{"series": "on α-cristobalite SiO₂(101) with 4.9 single silanols per nm²: first M(NtBu)₂(NMe₂)₂ binds at O–H and loses NMe₂ as HNMe₂; and in this step H₂O replaces the grafted group's NMe₂ with OH, releasing HNMe₂, helped by one H₂O from the gas, which passes the proton on", "what_changes": "the central atom M", "here": "W"}, {"series": "on α-cristobalite SiO₂(101) with 4.9 single silanols per nm²: first W(NtBu)₂(NMe₂)₂ binds at O–H and loses NMe₂ as HNMe₂; and in this step H₂O replaces the grafted group's NMe₂ with OH, releasing HNMe₂, with or without a helper, whose own adsorption counts in energies from the gas", "what_changes": "the helping molecule", "here": "one H₂O from the gas, which passes the proton on"}], "method": {"slab": "The slab was cut from the bulk crystal, with two sheets of tetrahedra. Its lowest layers are held at the bulk's places, and their cut bonds are capped with H. Its top was annealed with the learned potential PET-MAD-S 1.6, and r²SCAN+rVV10 then chose among several forms. The cell has r²SCAN+rVV10's own lattice constants. For this record DFT relaxed all but the 40 held atoms of the slab's 149 (WSi₃₂C₁₀H₃₉N₃O₆₄), in a periodic cell of 12.86 by 12.86 Å at 99° (1.63 nm²) that is 27.5 Å high. Any DFT that went into making the slab beforehand, as for its lattice constants, was done in our DFT code, another plane-wave PAW code.", "dft": "Plane-wave PAW DFT in VASP 6.6.1, with a cutoff of 500 eV, the Γ point alone, Gaussian smearing of 0.01 eV and a dipole correction. Each gas is one molecule in a box, at the same cutoff. The PAW datasets are VASP's C_GW_new, H_GW, N_GW_new, O_GW_new, Si and W_sv_GW, whose projectors are applied in real space on slabs. Structures were converged on r²SCAN+rVV10's own forces, to 0.03 eV/Å unless a doubt says otherwise, by our optimiser, in which a learned potential only chooses the next point. Each energy is then a single point from a fresh start, with its total moment held at a whole number. Where a closed shell on a slab had orbitals that polarise easily, or a narrow gap, a start with opposed moments was tried too, and a triplet if that won, if the gap was narrow or, in r²SCAN+rVV10, if one atom had filled and empty levels close together. A molecule with a small gap was tried at other total moments. Other methods began from r²SCAN+rVV10's moments, and on a slab kept an open shell's total. The lowest state is given, and that search can miss a lower one. The values in HSE06-D3(BJ), rev-vdW-DF2 and RPBE are such single points on r²SCAN+rVV10's structures, and not those methods' own minima or saddles. RPBE has no dispersion term, so can put a state that dispersion binds, as it does a large adsorbed molecule, far too high. Short launches in RPBE start each run, seed its spins, and print the charges of r²SCAN+rVV10's orbitals, which they then hold still. Their energies and forces, of which VASP can warn, aren't used.", "search": "Paths were searched with the potential PET-MAD (PET-MAD-S 1.6, learned from r²SCAN without spin), with D3(BJ) added. From 1 choice of reacting atoms it relaxed 224 poses with the bonds half made, tried to climb from 32 of them to saddles, and drove the bonds from 20 other starts, and found 46 paths, repeats included. A second learned potential made 162 further searches for saddles and relaxed 200 poses of the adsorbed gas. 7 of the lowest paths were then tried in DFT. The record gives one that runs downhill from the gas if there is one, and otherwise the lowest, preferring those without side reactions. Each saddle has a negative curvature in DFT, and was followed down on both sides. A lower path, or another reaction altogether, may exist. Any barrier between the gas and the path's start wasn't searched for in DFT.", "zero_point_terms": "They are harmonic, from the vibrations of 19 atoms at and around the reacting bonds, with all the others held. Each is for r²SCAN+rVV10's own states, and needn't suit a method whose value is between others. DFT's are from central differences of 0.03 Å, which soften the turning of an X–H, so that a free H₂'s or HF's reads up to about 200i cm⁻¹. "}, "known_errors": ["This sort of step missed our check against measurements. Against 4 measured apparent activation energies, of silanes with silica's OH and of water with Al–CH₃, with zero-point terms added, r²SCAN+rVV10 was off by 0.27 eV on average (31% of their mean size), and too low in 2. On the same structures the error was 0.26 eV (30%) in HSE06-D3(BJ), 0.28 eV (33%) in rev-vdW-DF2, 0.48 eV (56%) in RPBE. Of 5 differences over 0.3 eV between those cases, r²SCAN+rVV10 had the right sign in 3, and was off by 0.45 eV (55%) on average. One reference was measured in supercritical CO₂, and one is our slope through two measured rates. No barrier of a metal precursor, or on a nitride, was checked. As a rough test of energies, one molecule's ligand exchanges in r²SCAN+rVV10 released this share of a whole cycle's measured heat, which includes the film's condensation: 72% for Al₂O₃. These checks, and any counts of repeated searches, are from calculations in our DFT code, another code. On our DFT code's structures for 81 cases, VASP's barriers and energies differed from that code's by a mean 0.016 eV in r²SCAN+rVV10 (1.4% of their mean size), by 0.009 eV or less in HSE06-D3(BJ) and RPBE (under 1%), and by 0.031 eV in rev-vdW-DF2 (3%). In the 38 quickest of 64 cases that were repeated whole, r²SCAN+rVV10's values differed by a median 0.013 eV (1%). But three of those searches ended with another path or site, and had values up to fourfold, or 1.5 eV, apart.", "In 97 random steps of this kind, searched with one potential, a second search with twice the tries found a path more than 0.1 eV lower, or one with no barrier, in 16, where barriers averaged 0.9 eV. Three slower ones hadn't ended, and neither search can find a mechanism that wasn't among its routes.", "In our DFT code, a finer k-mesh moved barriers and reaction energies by under 0.01 eV on average (under 1%), and by 0.17 eV at most.", "Energies are electronic ones, extrapolated to no smearing, with no zero-point, thermal or entropy terms and no spin–orbit coupling. They hold for this slab and coverage, and the slab's size wasn't varied for this case."], "reacting_bonds": {"site_and_mechanism": "at the grafted W, with H₂O passing the proton on", "bonds_to_form": ["H151–O153", "H154–N142", "W112–O150"], "bonds_to_break": ["O153–H154", "O150–H151"], "bonds_free_to_break_or_stay": ["W112–N142"]}, "outcome": "One saddle was found on the path. The path's largest rise is from the path's end to the products apart.", "values": [{"quantity": "barrier", "definition": "The energy of the saddle less that of the path's start.", "eV": null}, {"quantity": "saddle's energy from the gas", "definition": "The energy of the saddle less that of the reactants apart. It's negative where the saddle lies below the gas's level.", "eV": null}, {"quantity": "reverse barrier", "definition": "The energy of the saddle less that of the path's end.", "eV": null}, {"quantity": "largest rise", "definition": "Each method's own largest rise from one state to a later one, between the reactants and the products, among the states that it calculated. In r²SCAN+rVV10 it's from the path's end to the products apart.", "eV": null}, {"quantity": "adsorption energy", "definition": "The energy of the path's start less that of the reactants apart. It's negative where the gas binds, before it reacts. Only places near the reacting sites were searched.", "eV": null}, {"quantity": "reaction energy", "definition": "The energy of the products apart less that of the reactants apart. It's negative where the step releases energy. The surface after was relaxed from this path's end, and may not be in its lowest form.", "eV": {"r²SCAN+rVV10": 0.09, "HSE06-D3(BJ)": 0.16, "rev-vdW-DF2": 0.15, "RPBE": -0.22}, "agreement": "The slab's 3 methods with dispersion agree on the sign, and span 0.07 eV. RPBE, without dispersion, has the opposite sign to r²SCAN+rVV10.", "zero_point_term_to_add_eV": {"r²SCAN+rVV10": 0.06}}, {"quantity": "reaction energy to the lowest product found", "definition": "The same equation's energy, to the lowest product of a separate search over sites and conformers, which a learned potential proposed and DFT relaxed. No path to that product was calculated. This case's series take this value. Its route or site, before it relaxed: at the grafted W, with H₂O passing the proton on. In it W112 is bonded to N117, N131, O98 and O150; O150 is bonded to H152 and W112.", "eV": {"r²SCAN+rVV10": -0.02, "HSE06-D3(BJ)": 0.02, "rev-vdW-DF2": 0.04, "RPBE": -0.35}, "agreement": "The slab's 3 methods with dispersion lie on both sides of zero, and span 0.06 eV."}, {"quantity": "reaction energy before anything leaves", "definition": "The energy of the path's end less that of the reactants apart.", "eV": {"r²SCAN+rVV10": -1.59, "HSE06-D3(BJ)": -1.31, "rev-vdW-DF2": -1.36, "RPBE": -0.28}, "agreement": "The slab's 3 methods with dispersion agree on the sign, and span 0.28 eV, or 18% of r²SCAN+rVV10's value. RPBE, without dispersion, has the same sign as r²SCAN+rVV10.", "zero_point_term_to_add_eV": {"r²SCAN+rVV10": 0.29}}, {"quantity": "desorption energy of what leaves", "definition": "The energy of the products apart less that of the path's end. It includes the surface's relaxation afterwards, and no barrier to it was searched for.", "eV": {"r²SCAN+rVV10": 1.68, "HSE06-D3(BJ)": 1.47, "rev-vdW-DF2": 1.51, "RPBE": 0.06}, "agreement": "The slab's 3 methods with dispersion agree on the sign, and span 0.21 eV, or 12% of r²SCAN+rVV10's value. RPBE, without dispersion, has the same sign as r²SCAN+rVV10.", "zero_point_term_to_add_eV": {"r²SCAN+rVV10": -0.23}}], "notes": ["The first path began above the adsorbed complex, and had its top at -0.41 eV from the reactants apart in r²SCAN+rVV10. So the potential also drove the step's bonds from that complex, and DFT tried the lowest of those paths. This record gives the second path. The first's last energy is +0.09 eV.", "No rate is given, since the barrier or the vibrations that were calculated don't support one.", "HSE06-D3(BJ)'s exact exchange is on VASP's coarser grid (PRECFOCK = Fast). "], "states": {"about": "All of these are r²SCAN+rVV10's, unless a key names another method. An atom's number is its place in the cell, and a bonded neighbour is any atom within about 1.3 times the sum of the covalent radii, which at a saddle can be a mere contact. Energies count from the surface before the step, with any arriving gas far away. An imaginary wavenumber is from DFT's curvature along a direction that the optimiser's model gave, so its size is roughly a lower limit. Stiff vibrations are the harmonic ones above 1300 cm⁻¹, of the atoms around the reacting bonds alone. A slab's gap and edges are those of the whole thin slab at its k-points, surface states and underside included, so they aren't the material's own. Where a molecule has no bound empty level, its LUMO is a state of its box. The dipole is the whole cell's, and is positive where its positive end is on top. Bader's charges are from VASP's smooth valence density, in basins that critic2 found, and in tests lay up to 0.23 e from those of our DFT code (about 6% of Si's, and 10% of H's). ", "in_order": [{"state": "the surface before the step", "is": "a minimum", "lengths_Å": {"W112–N142": 1.94}, "bonded_neighbours_Å": {"W112": "N117 1.75, N131 1.79, N142 1.94, O98 1.91", "N142": "C143 1.45, C141 1.46, W112 1.94"}, "bader_charges_e": {"W112": 2.5, "N142": -1.24}, "gap_eV": {"r²SCAN+rVV10": 4.19, "HSE06-D3(BJ)": 5.08}, "band_edges_from_the_vacuum_eV": {"r²SCAN+rVV10": {"highest_filled": -5.58, "lowest_empty": -1.39}, "HSE06-D3(BJ)": {"highest_filled": -6.15, "lowest_empty": -1.07}}, "dipole_e_Å": 0.42}, {"state": "the first arriving gas", "is": "a molecule of H₂O", "lengths_Å": {"O150–H151": 0.96}, "stiff_vibrations_per_cm": [1629, 3778, 3882], "bonded_neighbours_Å": {"O150": "H151 0.96, H152 0.96", "H151": "O150 0.96"}, "bader_charges_e": {"O150": -1.25, "H151": 0.62}, "homo_lumo_gap_eV": {"r²SCAN+rVV10": 7.19, "HSE06-D3(BJ)": 7.95}}, {"state": "the second arriving gas", "is": "a molecule of H₂O", "lengths_Å": {"O153–H154": 0.96}, "stiff_vibrations_per_cm": [1629, 3778, 3882], "bonded_neighbours_Å": {"O153": "H154 0.96, H155 0.96", "H154": "O153 0.96"}, "bader_charges_e": {"O153": -1.25, "H154": 0.62}, "homo_lumo_gap_eV": {"r²SCAN+rVV10": 7.19, "HSE06-D3(BJ)": 7.95}}, {"state": "the path's start", "is": "a minimum", "lengths_Å": {"H151–O153": 1.67, "H154–N142": 1.68, "W112–O150": 2.42, "O153–H154": 1.01, "O150–H151": 0.99, "W112–N142": 2.04}, "bonded_neighbours_Å": {"W112": "N117 1.74, N131 1.80, N142 2.04, O98 1.94, O150 2.42", "N142": "C143 1.46, C141 1.46, W112 2.04", "O150": "H152 0.97, H151 0.99, W112 2.42", "H151": "O150 0.99", "O153": "H155 0.96, H154 1.01", "H154": "O153 1.01"}, "bader_charges_e": {"W112": 2.55, "N142": -1.24, "O150": -1.35, "H151": 0.69, "O153": -1.32, "H154": 0.66, "sum over the atoms from the gas": -0.03}, "gap_eV": {"r²SCAN+rVV10": 3.78, "HSE06-D3(BJ)": 4.71}, "dipole_e_Å": 0.45}, {"state": "the saddle", "is": "a saddle", "lengths_Å": {"H151–O153": 1.38, "H154–N142": 1.36, "W112–O150": 2.2, "O153–H154": 1.16, "O150–H151": 1.08, "W112–N142": 2.12}, "angles_deg": {"H154–O153–H151": 79, "O150–H151–O153": 159, "O153–H154–N142": 165, "W112–N142–H154": 108, "H151–O150–W112": 116, "N142–W112–O150": 73}, "imaginary_wavenumber_per_cm": 685, "bonded_neighbours_Å": {"W112": "N117 1.73, N131 1.80, N142 2.12, O98 1.96, O150 2.20", "N142": "C143 1.46, C141 1.47, W112 2.12", "O150": "H152 0.96, H151 1.08, W112 2.20", "H151": "O150 1.08", "O153": "H155 0.96, H154 1.16", "H154": "O153 1.16"}, "bader_charges_e": {"W112": 2.58, "N142": -1.22, "O150": -1.35, "H151": 0.67, "O153": -1.27, "H154": 0.59}, "gap_eV": {"r²SCAN+rVV10": 4.16, "HSE06-D3(BJ)": 5.18}, "dipole_e_Å": 0.45}, {"state": "the path's end", "is": "a minimum", "energy_eV": -1.59, "lengths_Å": {"H151–O153": 0.98, "H154–N142": 1.03, "W112–O150": 1.98, "O153–H154": 1.97, "O150–H151": 1.85, "W112–N142": 2.24}, "bonded_neighbours_Å": {"W112": "N117 1.75, N131 1.80, N142 2.24, O98 1.97, O150 1.98", "N142": "H154 1.03, C143 1.48, C141 1.48, W112 2.24", "O150": "H152 0.97, W112 1.98", "H151": "O153 0.98", "O153": "H155 0.97, H151 0.98", "H154": "N142 1.03"}, "bader_charges_e": {"W112": 2.6, "N142": -1.22, "O150": -1.29, "H151": 0.66, "O153": -1.33, "H154": 0.52}, "gap_eV": {"r²SCAN+rVV10": 4.01, "HSE06-D3(BJ)": 5.0}, "dipole_e_Å": 0.69}, {"state": "the surface after the step", "is": "a minimum", "lengths_Å": {"W112–O150": 1.9}, "stiff_vibrations_per_cm": [3794], "bonded_neighbours_Å": {"W112": "N117 1.74, N131 1.79, O98 1.89, O150 1.90", "O150": "H152 0.96, W112 1.90"}, "bader_charges_e": {"W112": 2.59, "O150": -1.2}, "gap_eV": {"r²SCAN+rVV10": 4.35, "HSE06-D3(BJ)": 5.29}, "band_edges_from_the_vacuum_eV": {"r²SCAN+rVV10": {"highest_filled": -6.24, "lowest_empty": -1.9}, "HSE06-D3(BJ)": {"highest_filled": -6.84, "lowest_empty": -1.55}}, "dipole_e_Å": 0.42}, {"state": "the first leaving gas", "is": "a molecule of C₂H₇N", "lengths_Å": {"H154–N142": 1.01}, "bonded_neighbours_Å": {"N142": "H154 1.01, C143 1.45, C141 1.45", "H154": "N142 1.01"}, "bader_charges_e": {"N142": -1.14, "H154": 0.39}, "homo_lumo_gap_eV": {"r²SCAN+rVV10": 5.13, "HSE06-D3(BJ)": 5.61}}, {"state": "the second leaving gas", "is": "a molecule of H₂O", "lengths_Å": {"H151–O153": 0.96}, "stiff_vibrations_per_cm": [1633, 3776, 3880], "bonded_neighbours_Å": {"H151": "O153 0.96", "O153": "H155 0.96, H151 0.96"}, "bader_charges_e": {"H151": 0.62, "O153": -1.24}, "homo_lumo_gap_eV": {"r²SCAN+rVV10": 7.2, "HSE06-D3(BJ)": 7.95}}]}, "structures": {"about": "Positions in Å of the reacting groups and the atoms that hold them, with the vacuum along +z. The slab is periodic in its plane, so two bonded atoms may be printed a cell apart. The minima and saddles are r²SCAN+rVV10's.", "the path's start": "O98 1.32 11.38 13.78; W112 1.23 11.41 15.71; N117 2.16 10.22 16.57; N131 1.97 13.03 15.98; C141 -1.30 12.54 16.30; N142 -0.37 11.64 16.96; C143 -0.15 12.02 18.35; H144 -1.40 12.29 15.24; H145 -0.99 13.60 16.38; H146 -2.31 12.45 16.74; H147 0.55 11.33 18.82; H148 -1.10 12.00 18.90; H149 0.27 13.04 18.43; O150 -0.27 9.65 15.00; H151 -0.89 9.31 15.69; H152 -0.72 9.60 14.14; O153 -1.71 9.32 17.15; H154 -1.20 10.20 17.21; H155 -1.35 8.76 17.84", "the saddle": "O98 1.37 11.32 13.86; W112 1.11 11.58 15.78; N117 1.93 10.26 16.56; N131 2.03 13.11 15.99; C141 -1.07 13.20 17.02; N142 -0.27 12.01 17.33; C143 0.26 12.11 18.69; H144 -1.50 13.12 16.02; H145 -0.45 14.11 17.06; H146 -1.90 13.30 17.73; H147 0.80 11.19 18.94; H148 -0.56 12.24 19.40; H149 0.95 12.95 18.80; O150 -0.84 10.84 15.10; H151 -1.48 10.43 15.87; H152 -0.87 10.31 14.30; O153 -2.03 10.25 17.13; H154 -1.19 11.01 17.37; H155 -1.80 9.40 17.50", "the path's end": "O98 1.59 11.29 13.82; W112 1.03 11.64 15.68; N117 1.76 10.24 16.44; N131 1.97 13.14 16.03; C141 -1.15 13.19 17.34; N142 -0.40 11.91 17.38; C143 0.15 11.71 18.73; H144 -1.64 13.29 16.37; H145 -0.45 14.01 17.48; H146 -1.90 13.21 18.14; H147 0.63 10.73 18.78; H148 -0.64 11.78 19.48; H149 0.90 12.48 18.93; O150 -0.76 11.86 14.87; H151 -1.83 10.43 15.39; H152 -0.81 12.14 13.94; O153 -2.07 9.83 16.12; H154 -1.09 11.16 17.20; H155 -2.80 9.30 15.77"}, "run_times": ["search for the lowest product with the learned potential PET-MAD and D3(BJ), 2 runs (155 to 159 atoms): 764 to 1,139 s each on 16 vCPUs (AMD EPYC).", "first guesses at the step's saddles with the learned potential PET-MAD and D3(BJ), 2 runs (155 to 159 atoms): 592 to 1,074 s each on 16 vCPUs (AMD EPYC, Intel Xeon).", "relaxations with a learned potential, and not DFT, 3 runs (142 to 155 atoms): 37 to 69 s each on one shared H100.", "checks of the proposed structures with the learned potential PET-MAD and D3(BJ), 3 runs (155 to 159 atoms): 90 to 1,902 s each on 8 vCPUs (AMD EPYC, Intel Xeon).", "r²SCAN+rVV10 relaxation in VASP, with the learned potential PET-MAD choosing the steps (112 atoms): 765 s on 16 vCPUs (AMD EPYC).", "r²SCAN+rVV10 single point in VASP, after a rough start in RPBE, 23 runs (112 to 155 atoms): 283 to 1,825 s each on 32 vCPUs (AMD EPYC, Intel Xeon).", "r²SCAN+rVV10 relaxation of a molecule in VASP, with the learned potential PET-MAD choosing the steps, 9 runs (3 to 47 atoms): 68 to 4,562 s each on 8 vCPUs (AMD EPYC, Intel Xeon).", "r²SCAN+rVV10 single point of a molecule in VASP, after a rough start in RPBE, 7 runs (3 to 47 atoms): 74 to 547 s each on 8 vCPUs (AMD EPYC, Intel Xeon).", "r²SCAN+rVV10 relaxation in VASP, with the learned potential PET-MAD choosing the steps, 16 runs (142 to 155 atoms): 616 to 1,607 s each on 32 vCPUs (AMD EPYC, Intel Xeon).", "search for the step's paths with the learned potential PET-MAD and D3(BJ) (155 atoms): 8,327 s on 16 vCPUs (AMD EPYC).", "searches for saddles and their ends with a learned potential, and not DFT, 3 runs (155 atoms): 23 to 120 s each on one shared H100.", "turning groups about their bonds, with no energies: 3 s on 4 vCPUs (AMD EPYC).", "r²SCAN+rVV10 search for saddles and their ends in VASP, with the learned potential PET-MAD choosing the steps, 2 runs (155 atoms): 2,510 to 9,616 s each on 32 vCPUs (AMD EPYC).", "rev-vdW-DF2 single point in VASP, after a rough start in RPBE, 10 runs (142 to 155 atoms): 546 to 1,621 s each on 16 vCPUs (AMD EPYC, Intel Xeon).", "RPBE single point in VASP, after a rough start in RPBE, 10 runs (142 to 155 atoms): 437 to 1,287 s each on 16 vCPUs (AMD EPYC, Intel Xeon).", "HSE06-D3(BJ) single point in VASP, after a rough start in RPBE, 10 runs (142 to 155 atoms): 2,411 to 4,911 s each on 32 vCPUs (AMD EPYC, Intel Xeon).", "rev-vdW-DF2 single point of a molecule in VASP, after a rough start in RPBE, 4 runs (3 to 10 atoms): 31 to 63 s each on 8 vCPUs (AMD EPYC).", "RPBE single point of a molecule in VASP, after a rough start in RPBE, 4 runs (3 to 10 atoms): 17 to 35 s each on 8 vCPUs (AMD EPYC).", "HSE06-D3(BJ) single point of a molecule in VASP, after a rough start in RPBE, 4 runs (3 to 10 atoms): 25 to 38 s each on 8 vCPUs (AMD EPYC).", "r²SCAN+rVV10 force constants by finite differences in VASP, 9 runs (142 to 155 atoms): 3,539 to 21,686 s each on 32 vCPUs (AMD EPYC, Intel Xeon).", "r²SCAN+rVV10 force constants by finite differences in VASP, 4 runs (3 to 10 atoms): 363 to 2,690 s each on 8 vCPUs (AMD EPYC).", "search for paths from the adsorbed complex with the learned potential PET-MAD and D3(BJ) (155 atoms): 3,339 s on 8 vCPUs (AMD EPYC).", "r²SCAN+rVV10 search for a saddle in VASP, with the learned potential PET-MAD choosing the steps (155 atoms): 643 s on 32 vCPUs (AMD EPYC)."]}